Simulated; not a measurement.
{"formula": "Ta4Nb2Ge3C3", "space_group": "C2/c", "property": "Bader charges", "method": {"name": "r²SCAN, with Bader's analysis of the density", "program": "our DFT code", "known_error": "In our tests on over 100 crystals, our DFT code's and VASP's mean charges of an element differed by 0.01 e in the median, and by about 0.3 e at most, in perchlorates, where our DFT code's match a calculation with all the electrons."}, "notes": ["A Bader charge is not an oxidation state: in a salt it's usually smaller, and in an alloy it also counts how the atoms share the space.", "Our own script averages the atoms' charges, and gives any maximum of the density on a bond between two like atoms of a non-metal or metalloid to those atoms.", "Electrons between the atoms, as in an electride, count as an atom's unless the density has a maximum there.", "The values leave out spin–orbit coupling."], "values": {"mean_charges_e": {"Ta": 1.51, "Nb": 1.37, "Ge": -0.97, "C": -1.96}, "mean_basin_volumes_Å3": {"Ta": 13.0, "Nb": 12.9, "Ge": 19.5, "C": 11.5}}, "structure": {"cell": {"a": 9.774, "b": 5.642, "c": 12.796, "beta": 104.75}, "sites": [["Ta", "8f", 0.1143, 0.0857, 0.0929], ["Ta", "8f", 0.2202, 0.0823, 0.4071], ["Nb", "8f", 0.0507, 0.4177, 0.9056], ["Ge", "4e", 0, 0.9185, 0.25], ["Ge", "8f", 0.1677, 0.4157, 0.2504], ["C", "4c", 0.25, 0.25, 0], ["C", "8f", 0.0848, 0.2457, 0.5]], "relaxed_in": "r²SCAN", "starting_structure": "a calculated one from the Open Quantum Materials Database"}, "ground_state": {"method": "r²SCAN", "program": "our DFT code", "energy_above_hull_meV_per_atom": 22, "magnetic_order": "none"}, "run_times": {"this_property": ["Our DFT code, r²SCAN single point with Bader charges (24 atoms, 288 k-points): 54 s on 16 vCPUs (Intel Xeon)."]}}